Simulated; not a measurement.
{"formula": "RbAmPS4", "space_group": "P2_1/m", "property": "magnetic ground state among collinear orders", "method": {"name": "r²SCAN+rVV10", "program": "dft", "known_error": "On compounds of Ce, Yb and the actinides in our tests, it told rightly whether a magnet has a net moment or is an antiferromagnet in 29 of 41, and gave moments to 30 of 43 that have no magnetic order."}, "notes": ["The moments are spins alone, and a site's is that within a sphere whose radius is about 0.4 of its atom's shortest bond.", "The values with spin–orbit coupling rest on a further run, with no atom moved and the spins started along c. All the others leave it out.", "Nearly all the compounds of Am from which the hull is built are copies of like elements' compounds, so a missing competing phase is likelier than usual.", "A partly filled 5f shell has several states in r²SCAN, and a calculation can end in one that is up to 0.1 eV per atom above the lowest, with another gap and another ranking of the magnetic orders. In our tests against measurement, r²SCAN bound trivalent americium too weakly, by about 0.8 eV for each Am atom, and tetravalent by 0.4. So it can make americium divalent where it really isn't.", "The moments on americium are the spins alone, without the orbital moment. In trivalent americium, the usual kind, the orbital moment cancels the spin, so americium may really have no moment.", "r²SCAN puts the filled 5f levels of americium too high and the empty ones too low, so the real gap may be much wider than r²SCAN's.", "The ground state's two gaps alone don't show whether spin–orbit coupling has inverted the bands.", "With spin–orbit coupling a gap in r²SCAN+rVV10 is usually too narrow, unless the bands are inverted, so it needn't be nearer the real one than the gap without."], "caution": "Some of these results are doubtful; see the notes after them.", "values": {"magnetic_order": "ferromagnetic", "kind_of_order_is_decided_in_this_method": false, "net_moment_μB_per_formula_unit": 7.0, "magnetisation_T": 0.46, "site_moments_μB": {"Am": 6.48}, "with_spin_orbit": {"sizes_of_spin_moments_μB": {"Am": 6.29}, "net_spin_moment_μB_per_formula_unit": 6.86}, "without_it_on_the_same_k_points": {"sizes_of_spin_moments_μB": {"Am": 6.48}, "net_spin_moment_μB_per_formula_unit": 7.0}, "list_of_orders": [{"order": "parallel spins", "energy_meV_per_magnetic_atom": 0}, {"order": "spins opposed in none of the Am–Am pairs at 4.16 Å, none at 5.10 Å, none at 6.27 Å, none at 6.63 Å and all at 8.67 Å", "energy_meV_per_magnetic_atom": 0.1}, {"order": "spins opposed in none of the Am–Am pairs at 4.16 Å, all at 5.10 Å, all at 6.27 Å, none at 6.63 Å and none at 8.67 Å", "energy_meV_per_magnetic_atom": 0.5}, {"order": "spins opposed in none of the Am–Am pairs at 4.16 Å, all at 5.10 Å, all at 6.27 Å, none at 6.63 Å and all at 8.67 Å", "energy_meV_per_magnetic_atom": 0.5}, {"order": "spins opposed in half of the Am–Am pairs at 4.16 Å, half at 5.10 Å, all at 6.27 Å, all at 6.63 Å and half at 8.67 Å", "energy_meV_per_magnetic_atom": 3.9}]}, "structure": {"cell": {"a": 6.27, "b": 6.628, "c": 9.086, "beta": 109.36}, "sites": [["Rb", "2e", 0.1914, 0.25, 0.4182], ["Am", "2e", 0.2889, 0.25, 0.965], ["P", "2e", 0.6873, 0.25, 0.8036], ["S", "2e", 0.861, 0.25, 0.0397], ["S", "2e", 0.9003, 0.25, 0.677], ["S", "4f", 0.5182, 0.5012, 0.2411]], "relaxed_in": "r²SCAN+rVV10", "starting_structure": "a guess, made by putting other elements into another crystal's structure, with its cell estimated from like compounds, by learned potentials and a fit to DFT's volumes"}, "ground_state": {"method": "r²SCAN+rVV10", "program": "dft", "energy_above_hull_meV_per_atom": 29}, "notes_on_the_results": {"notes": ["By their coarse meshes of k-points, the list's energies can be several meV off.", "The magnetic order is undecided, since the lowest states are too close to rank with confidence. One of them has opposed spins and no net moment, and the values are for another. The pairs that S bridges at over 140° are Am–S–Am at 6.27 Å (157°) and 6.63 Å (149°).", "This is the lowest state found from 16 collinear starts. The list's distances and energies, per Am, are from rougher runs with fewer k-points, on the structure relaxed from parallel spins. With the full k-points, and relaxed only where that promised a gain, the best other state lies 0.1 meV per Am higher. In the rougher runs, an opposed order at +3.9 meV per Am has a gap in r²SCAN+rVV10 that is 0.15 eV wider than parallel spins'. The list leaves out further states, from +2.8 up."]}}